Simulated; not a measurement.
{"formula": "Ac3AgHg2", "space_group": "Cmmm", "property": "optical response and colour of a metal", "method": {"name": "r²SCAN", "program": "dft", "known_error": "In our tests on 21 metals, its reflectance near 633 nm missed the measured one by 4 percentage points in the median, but by 19 to 28 in copper, TiN and AuAl₂, and in an earlier test by 38 in VN."}, "notes": ["The spectrum is that of independent particles, without local fields or spin–orbit coupling. The free electrons' damping isn't calculated, but taken as 0.1 eV. The transitions between bands are smeared by 0.1 eV, and their lifetimes, which would smooth peaks and dips, are left out.", "A reflectance is a flat surface's at normal incidence, and the colour is that of its mirror reflection in daylight. They and ε are means over polarisations. The film is free-standing and has that mean ε, and the sunlight is AM1.5G. The sphere is far smaller than the wavelength, and a value for a range is a mean over photon energy.", "The lowest plasmon is taken as the first energy at which ε₁ rises through zero with an ε₂ under 2, or under 5 if that zero is sharp. The strongest peak of energy loss can lie far higher. Over 8 eV ε₁ often grazes zero, so the plasmon can be many eV wide, and another zero could have counted. Its energy hasn't been tested against measurement."], "structure": {"cell": {"a": 5.67, "b": 16.957, "c": 4.012}, "sites": [["Ac", "2a", 0, 0, 0], ["Ac", "4i", 0, 0.3365, 0], ["Ag", "2c", 0.5, 0, 0.5], ["Hg", "4j", 0, 0.1683, 0.5]], "relaxed_in": "r²SCAN", "starting_structure": "a calculated one from the Alexandria database"}, "values": {"unscreened_plasma_energy_of_free_electrons_eV": 4.06, "least_unscreened_plasma_energy_over_polarisations_eV": 3.6, "polarisation_of_plasmon_and_onset": "along c", "lowest_plasmon_eV": 10.99, "interband_onset_eV": null, "reflectance_percent": {"450 nm": 65, "550 nm": 63, "633 nm": 62, "650 nm": 62}, "permittivity_at_633_nm": {"ε1": -7.6, "ε2": 22}, "interband_ε2": {"0.5 eV": 56, "0.75 eV": 33, "1 eV": 31, "1.25 eV": 32, "1.5 eV": 27, "2 eV": 21, "3 eV": 7.9, "5 eV": 3.3}, "plasmonic_quality_−ε1/ε2_at_633_nm": 0.35, "colour_CIELAB": {"L*": 83, "a*": -1, "b*": -2, "C*": 2}, "sunlight_absorbed_by_an_opaque_piece_percent": 35, "daylight_through_a_10_nm_film_percent": 21, "width_of_hyperbolic_range_eV": 0.0, "absorption_of_a_small_sphere_in_water_um2_per_um3": {"400 to 700 nm": 17, "700 to 1350 nm": 5.0}, "mean_interband_ε2_from_800_to_2500_nm": 33}, "ground_state": {"method": "r²SCAN", "program": "dft", "energy_above_hull_meV_per_atom": 0, "magnetic_order": "none"}, "notes_on_the_results": {"notes": ["The free electrons' plasma energy is 4.06 eV (4.2 along a, 3.6 along b and 4.3 along c). The plasmon is given for light polarised along c, where the crystal conducts best. That polarisation's ε₁ first rises through zero at 6.22 eV, but with an ε₂ of 3.1 that is too damped to count as a plasmon. With such a loss a zero counts only if its width is under a fifth of its energy, and this one's width is 4.03 eV. The lowest zero that is sharp, or has little loss, is the plasmon at 10.99 eV.", "Up to 8 eV, the mean ε₂ of the transitions between bands has local peaks of 6.0 at 4.2 eV and 3.7 at 6.8 eV. For light polarised along c, the ε₂ of the transitions between bands is already over 1 at 0.3 eV, the lowest energy that is looked at, so no onset is given. A clear window, in which it stays under 1 just above the plasmon, is looked for only where the plasmon lies under 5 eV.", "Between 0.5 and 5 eV, a small sphere of it in water absorbs with its most prominent peak at 4.65 eV, where its cross-section for each volume is 130 μm² per μm³ and ε is −2.3 + 3.2i for the polarisation that absorbs most. The sphere's plasmon needs ε₁ near −3.5 and a small ε₂.", "From 6.07 eV to 6.46 eV, ε₁ is negative for one polarisation and positive for another, and that is the widest of several such stretches. But to count as hyperbolic it has to be larger in size than ε₂ in both, and no such range is 0.05 eV wide. Within that stretch it comes nearest at 6.30 eV, where ε is 0.14 + 3.2i along a, −0.14 + 3.3i along b and 0.12 + 3.2i along c."]}, "run_times": {"this_property": ["r²SCAN single point with independent-particle optics (6 atoms, 320 k-points, 88 empty bands, k·p interpolation between the k-points): 48 min on 4 vCPUs (Intel Xeon)."]}}